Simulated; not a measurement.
{"formula": "KFe(SeO4)2", "space_group": "C2/m", "property": "effective masses", "method": {"name": "r²SCAN+U without spin–orbit coupling or phonons, as the bare bands' conductivity masses, averaged over each edge's carriers at 300 K", "program": "The DFT code and BoltzTraP2 26.3.1"}, "notes": ["A carrier's mass is the harmonic mean over directions.", "The distance to the next band is the least at one k-point, among the states within 0.1 eV of the edge.", "The masses are averaged over magnetic domains.", "The moments are held in their order, which a real crystal may have lost at 300 K. Another order, even of nearly the same energy, can halve or double a heavy mass.", "Values are capped at 50 mₑ. A heavier mass is only rough, and the interpolation's noise can make it far too light.", "These masses can depend strongly on the U, and with the same U two codes differed by a quarter in one of our tests. Real carriers in such a crystal may hop as small polarons, which are left out.", "The remaining notes are on the crystal's structure and ground state.", "In our tests on oxides, the gap in r²SCAN with a U missed measured ones by 0.5 eV on average, and was about as often too wide as too narrow.", "r²SCAN+U can choose the wrong magnetic order, or give one to a crystal that really has none."], "caution": "Some of these results are doubtful; see the notes after them.", "values": {"electron_mass_mₑ": 9.2, "electron_masses_by_direction_mₑ": {"along a": 4.4, "along b": 10, "normal to the ab plane": "over 50"}, "electron_density_of_states_mass_mₑ": 10, "effective_density_of_conduction_states_at_300_K_per_cm3": 8.3e+20, "distance_to_the_next_conduction_band_of_its_spin_eV": 0.13, "hole_mass_mₑ": 6.5, "hole_masses_by_direction_mₑ": {"at 11° from a": 4.1, "along b": 6.0, "at 11° from the normal to the ab plane": 18}, "hole_density_of_states_mass_mₑ": 7.1, "effective_density_of_valence_states_at_300_K_per_cm3": 4.8e+20, "distance_to_the_next_valence_band_of_its_spin_eV": 0.03}, "structure": {"cell": {"a": 8.351, "b": 5.448, "c": 7.949, "beta": 95.47}, "sites": [["K", "2a", 0, 0, 0], ["Fe", "2c", 0, 0, 0.5], ["Se", "4i", 0.3749, 0, 0.7025], ["O", "4i", 0.2367, 0, 0.5399], ["O", "4i", 0.3099, 0, 0.8872], ["O", "8j", 0.0097, 0.2545, 0.3153]], "relaxed_in": "r²SCAN+U (U = 2.5 eV on Fe)", "starting_structure": "a calculated one, made by putting other elements into a structure from the Materials Project or the Crystallography Open Database and relaxing it with the learned potential PET-OMat"}, "ground_state": {"method": "r²SCAN+U", "program": "dft", "energy_above_hull_meV_per_atom": 0, "magnetic_order": "antiferromagnetic"}, "notes_on_the_results": {"notes": ["Electrons: 4.42 mₑ along a, 10.4 along b and 410 normal to the ab plane, with a harmonic mean of 9.24. Their density-of-states mass, with all bands and valleys, is 10.3 mₑ. At the edge's own wavevector, the next band of its spin lies 0.24 eV higher. Among the states within 0.1 eV of the edge, that vertical distance falls to about 0.13 eV.", "The magnetic cell is twice as large as the crystal's primitive cell. That folds the bands, so the next band can be the same one, brought from another wavevector."], "on_the_method": {"known_error": "We have no test on magnets or on bands as narrow as its electrons' and holes', whose masses depend strongly on the functional and the U, and whose real carriers often hop as small polarons."}}, "run_times": {"this_property": ["r²SCAN+U single point with band energies, 5 runs (24 atoms, 120 k-points, spin-polarised): from 29 s (bands at 7 k-points) to 1.7 min (bands at 320 k-points) on 16 vCPUs (AMD EPYC), summing to 5.3 min.", "BoltzTraP2, band interpolation and Boltzmann transport (24 atoms, 20 bands, 338 irreducible k-points): 10 s on 4 vCPUs (Intel Xeon).", "Together these used 85 vCPU-minutes."]}}